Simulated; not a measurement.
{"formula": "SrCaF4", "space_group": "I4_1/amd", "property": "band gap", "method": {"name": "HSE06, without phonons or spin–orbit coupling, but for the values that name the coupling", "program": "dft"}, "values": {"band_gap_eV": 9.17, "gap_type": "direct", "valence_top_at": "Γ", "conduction_bottom_at": "Γ", "least_direct_gap_eV": 9.17, "band_gap_with_spin_orbit_eV": 9.17}, "structure": {"origin_choice": 2, "cell": {"a": 5.629, "c": 11.193}, "sites": [["Sr", "4a", 0, 0.75, 0.125], ["Ca", "4b", 0, 0.25, 0.375], ["F", "16f", 0.2638, 0, 0]], "relaxed_in": "r²SCAN", "starting_structure": "a calculated one from the Alexandria database"}, "ground_state": {"method": "r²SCAN", "program": "dft", "energy_above_hull_meV_per_atom": 14, "band_gap_eV": 7.75, "magnetic_order": "none"}, "notes_on_the_results": {"notes": ["Spin–orbit coupling doesn't change the gap in r²SCAN on this structure, and so is taken not to change HSE06's."], "on_the_method": {"known_error": "In our tests on 19 halides to which it gave over 6 eV, HSE06 was 2 eV narrower than the measured gap on average."}}, "run_times": {"this_property": ["HSE06 single point with band energies (12 atoms, 32 k-points, bands at 3 k-points): 9 s on 16 vCPUs (AMD EPYC).", "r²SCAN+SOC single point with band energies (12 atoms, 75 k-points, with a search for the band edges over many further k-points): 13 s on 16 vCPUs (AMD EPYC).", "Together these used 5.9 vCPU-minutes.", "Of these, the runs added for a study of the band edges with spin–orbit coupling (methods run: r²SCAN+SOC) used 3.5 vCPU-minutes.", "A calculation may also rest on runs that weren't added for it."]}}